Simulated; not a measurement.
{"formula": "CsTl2MnBr5", "space_group": "I4/mcm", "property": "relaxed structure and formation energy", "method": {"name": "r²SCAN+U+rVV10 (U = 1.7 eV on Mn)", "program": "our DFT code", "known_error": "On oxides and halides with a U in our tests, it missed measured formation enthalpies by 0.03 eV per atom and volumes by 2% on average. Its competing phases and elements may have used any of our builds. Put on one zero, their energies agreed within 0.13 meV per atom in nine of ten, but about one magnetic run in fifty ended in another state."}, "notes": ["A learned potential took the relaxation's first steps, and DFT finished it. No distortion of lower symmetry was looked for, except any that an order of spins or orbitals brings, so the crystal may be unstable against one.", "The values with spin–orbit coupling rest on a further run, with no atom moved and the spins started along c. All the others leave it out. In our tests on six compounds, our DFT code and VASP differed by 0.01 eV per atom on average in the coupling's effect on the formation energy.", "The hull is built from a list of measured and predicted phases of these elements, in the same method. Most of those were relaxed by a learned potential and then loosely by DFT, which in a few left the potential's cell as it was.", "The energies of the metals with a U, and of O₂, F₂ and Cl₂, each have a shift that is fitted to measured formation enthalpies.", "A label such as Br1 counts that element's sites, in the structure's order.", "The formation energy is relative to bcc Cs, hcp Tl, Mn's fitted energy and solid Br₂.", "Our list of phases has no other structure of this formula, so none was compared.", "In our tests on five chlorides and bromides, the gap in r²SCAN with a U was up to 1.5 eV too narrow.", "With spin–orbit coupling a gap in r²SCAN+U+rVV10 is usually too narrow, so it needn't be nearer the real one than the gap without.", "r²SCAN+U+rVV10 can choose the wrong magnetic order, or give one to a crystal that really has none."], "structure": {"cell": {"a": 8.842, "c": 15.357}, "sites": [["Cs", "4a", 0, 0, 0.25], ["Tl", "8h", 0.1552, 0.6552, 0], ["Mn", "4b", 0, 0.5, 0.25], ["Br", "4c", 0, 0, 0], ["Br", "16l", 0.1548, 0.6548, 0.353]], "relaxed_in": "r²SCAN+U+rVV10 (U = 1.7 eV on Mn)", "before_relaxation": {"source": "a calculated one from the Alexandria database", "space_group": "I4/mcm", "cell": {"a": 9.176, "c": 15.535}, "sites": [["Cs", "4a", 0, 0, 0.25], ["Tl", "8h", 0.1644, 0.6644, 0], ["Mn", "4b", 0, 0.5, 0.25], ["Br", "4c", 0, 0, 0], ["Br", "16l", 0.1484, 0.6484, 0.3517]]}}, "values": {"formation_energy_eV_per_atom": -1.314, "energy_above_hull_meV_per_atom": 23, "band_gap_eV": 3.46, "gap_is_direct": true, "least_direct_gap_eV": 3.46, "density_g_per_cm3": 5.51, "volume_Å3_per_atom": 33.35, "magnetic_order": "antiferromagnetic", "kind_of_order_is_decided_in_this_method": true, "net_moment_μB_per_formula_unit": 0.0, "formation_energy_with_spin_orbit_eV_per_atom": -1.273, "band_gap_with_spin_orbit_eV": 3.16, "dimensions_of_bonding": 3, "is_polar": false, "nearest_neighbours_Å": {"Mn–Br": 2.5, "Tl–Br": 3.28, "Cs–Br": 3.7}, "neighbours": {"Cs": "10 Br (8 at 3.70 and 2 at 3.84 Å)", "Tl": "8 Br (2 at 3.28, 2 at 3.34 and 4 at 3.55 Å)", "Mn": "4 Br at 2.50 Å [MnBr₄ tetrahedron, angles 101 to 114°]", "Br1": "4 Tl at 3.34 Å and 2 Cs at 3.84 Å", "Br2": "1 Mn at 2.50 Å, 3 Tl (1 at 3.28 and 2 at 3.55 Å) and 2 Cs at 3.70 Å"}, "shortest_distances_of_other_pairs_Å": {"Tl–Tl": 3.88}, "lowest_mixture_of_other_formulas": [{"formula": "CsMnBr3", "space_group": "P6_3/mmc", "share_of_atoms": 0.556, "formation_energy_eV_per_atom": -1.643, "structure_is_from": "the Materials Project"}, {"formula": "TlBr", "space_group": "Pm-3m", "share_of_atoms": 0.444, "formation_energy_eV_per_atom": -0.954, "structure_is_from": "the Materials Project"}], "energy_above_that_mixture_meV_per_atom": 23}, "notes_on_the_results": {"notes": ["Through its 8 Br, Tl shares faces with 5 Tl, edges with 2 Mn, and corners with 2 Tl and 2 Mn. Through its 4 Br, Mn shares edges with 4 Tl, and corners with 4 Tl. That count leaves out Cs.", "Occupations of the d shells' natural orbitals, out of 1 for each spin, with U = 1.7 eV on Mn: Mn, majority 1.00 × 2, 0.99 × 3 and minority 0.08 × 2, 0.06, 0.04 × 2.", "The band gap is direct, at the zone-boundary point k = (0, 0, 1). Here k is in the reciprocal axes of the conventional cell."]}, "run_times": {"relaxation_and_ground_state": ["The learned potential PET-OMat, first guess at the structure, which DFT may not use (18 atoms): 7 s on 4 vCPUs (Intel Xeon).", "Our DFT code, r²SCAN+U+rVV10 single point, 4 runs (18 atoms, spin-polarised): from 22 s (16 k-points, light settings) to 33 s (16 k-points) on 4 vCPUs (Intel Xeon), summing to 1.8 min.", "Our DFT code, r²SCAN+U+rVV10 single point, 5 runs (36 atoms, spin-polarised, light settings): from 6 s (8 k-points) to 15 s (16 k-points) on 16 vCPUs (AMD EPYC), summing to 50 s.", "Our DFT code, r²SCAN+U+rVV10 relaxation, 3 runs (18 atoms, spin-polarised): from 13 s to 23 s (both of those: 75 k-points, 2 steps) on 16 vCPUs, summing to 58 s.", "Our DFT code, r²SCAN+U+rVV10 single point with band energies, 3 runs (18 atoms, spin-polarised): from 14 s (16 k-points, bands at 7 k-points) to 48 s (75 k-points, bands at 38 k-points) on 16 vCPUs, summing to 80 s.", "Our DFT code, r²SCAN+U+rVV10+SOC single point with band energies, 2 runs (18 atoms, 16 k-points): 28 s (bands at 7 k-points) and 93 s (with a search for the band edges over many further k-points) on 16 vCPUs (Intel Xeon).", "Together these used 90 vCPU-minutes."]}}